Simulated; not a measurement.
{"series": "The residual resistivity of amorphous W–Si–N with W:Si about 4:1", "what_changes": "the share of N", "about": "These values are gathered from the members' own records, and the series may have further members that aren't given here. A pair of members is compared in the methods that have both. The methods disagree on it if two put it in opposite orders, each by more than any stated margin, and it's otherwise too close to tell if one is within that margin. Signs are counted likewise. A percentage is null where the mean size is within the margin. Agreement between methods doesn't show that they're right.", "quantities": [{"quantity": "the residual resistivity, in µΩ·cm", "methods_and_checks": ["The Kubo–Greenwood formula on plane-wave DFT in VASP, with our own extrapolation from an added scattering rate η to none, in three glasses of about 140 atoms that a learned potential quenched, with their atoms at rest after relaxations by a learned potential and then PBEsol. The cells' scatter leaves a value unsure by several per cent or more, in all the methods alike, so close members' order is unsure. We haven't tested the size of the glass's cell, or the speed of its quench. This method missed its lab check on glasses. r²SCAN (or PBEsol, for one with moments) was off by a factor of 1.5 on average, where our limit for passing is 1.35, against the measured resistivities of 14 amorphous alloys of transition metals with Si, Al or N. It was too low for 12 of them, and sevenfold too low for the richest in Si. It also put two of Ti with Si in the wrong order, among three pairs that differ only in composition. All were of two elements, only one had N, and none had Cu, Ru, Rh, Ir, B, C, O or two transition metals."], "members": [{"member": "10.0 at.% N", "note": "Its Si atoms have on average 0.1 N within 2.2 Å. So fast a quench keeps much of the melt's chemical order, and a real film may have more such bonds, and another resistivity.", "r²SCAN": 164.0, "PBEsol": 156.0, "LDA": 154.0}, {"member": "25.0 at.% N", "note": "Its Si atoms have on average 0.2 N within 2.2 Å. So fast a quench keeps much of the melt's chemical order, and a real film may have more such bonds, and another resistivity.", "r²SCAN": 191.0, "PBEsol": 183.0, "LDA": 181.0}, {"member": "40.0 at.% N", "note": "Its Si atoms have on average 1.5 N within 2.2 Å. So fast a quench keeps much of the melt's chemical order, and a real film may have more such bonds, and another resistivity.", "r²SCAN": 262.0, "PBEsol": 245.0, "LDA": 243.0}], "agreement": {"margin": 10.0, "all methods": {"on_each_member's_sign": {"agree": 3, "disagree": 0}, "on_each_pair's_order": {"agree": 3, "disagree": 0}}, "PBEsol against r²SCAN": {"on_each_member's_sign": {"agree": 3, "disagree": 0}, "on_each_pair's_order": {"agree": 3, "disagree": 0}, "mean_difference": -11.0, "mean_absolute_difference_as_percent_of_the_mean_size": 5.3, "mean_absolute_difference_in_changes_between_members_as_percent_of_their_mean_size": 9.2}, "LDA against r²SCAN": {"on_each_member's_sign": {"agree": 3, "disagree": 0}, "on_each_pair's_order": {"agree": 3, "disagree": 0}, "mean_difference": -13.0, "mean_absolute_difference_as_percent_of_the_mean_size": 6.3, "mean_absolute_difference_in_changes_between_members_as_percent_of_their_mean_size": 9.2}}}]}